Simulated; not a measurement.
{"formula": "SrMnC", "space_group": "P4/nmm", "property": "relaxed structure and formation energy", "method": {"name": "r²SCAN+rVV10", "program": "dft", "known_error": "On layered crystals in our tests, it missed measured formation enthalpies by 0.08 eV per atom and volumes by 1.9% on average. Its competing phases and elements may have used any of our builds. Put on one zero, their energies agreed within 0.13 meV per atom in nine of ten, but about one magnetic run in fifty ended in another state."}, "notes": ["A learned potential took the relaxation's first steps, and DFT finished it. No distortion of lower symmetry was looked for, except any that an order of spins or orbitals brings, so the crystal may be unstable against one.", "The hull is built from a list of measured and predicted phases of these elements, in the same method. Most of those were relaxed by a learned potential and then loosely by DFT, which in a few left the potential's cell as it was.", "In our tests the cohesive energies of 22 transition metals missed by 0.4 eV per atom on average, and a compound carries its elements' errors in proportion.", "The states at the Fermi level are averaged over about 0.1 eV.", "Our list of phases has no other structure of this formula, so none was compared.", "r²SCAN+rVV10 can give a metal moments that are too large, or that the real one lacks, and can choose the wrong order."], "caution": "Some of these results are doubtful; see the notes after them.", "values": {"formation_energy_eV_per_atom": -0.07, "energy_above_hull_meV_per_atom": 47, "cohesive_energy_eV_per_atom": 4.44, "band_gap_eV": 0.0, "states_at_fermi_level_per_eV_per_atom": 0.24, "unenhanced_sommerfeld_coefficient_mJ_per_K2_per_mol_of_atoms": 0.56, "density_g_per_cm3": 4.7, "volume_Å3_per_atom": 18.22, "magnetic_order": "antiferromagnetic", "kind_of_order_is_decided_in_this_method": true, "net_moment_μB_per_formula_unit": 0.0, "dimensions_of_bonding": 2, "is_polar": false, "nearest_neighbours_Å": {"Mn–C": 2.01, "Sr–C": 2.98}, "neighbours": {"Sr": "4 C at 2.98 Å and 4 Mn at 3.20 Å", "Mn": "4 C at 2.01 Å, 4 Mn at 2.46 Å and 4 Sr at 3.20 Å [MnC₄ tetrahedron, angles 104 to 120°]", "C": "4 Mn at 2.01 Å and 4 Sr at 2.98 Å [CMn₄Sr₄ square antiprism]"}, "shortest_distances_of_other_pairs_Å": {"Sr–Sr": 3.48}, "lowest_mixture_of_other_formulas": [{"formula": "Mn4C", "space_group": "Pm-3m", "share_of_atoms": 0.417, "formation_energy_eV_per_atom": -0.086, "structure_is_from": "our own calculations"}, {"formula": "Sr2C3", "space_group": "C2/m", "share_of_atoms": 0.417, "formation_energy_eV_per_atom": -0.194, "structure_is_from": "our own calculations"}, {"formula": "Sr", "share_of_atoms": 0.167}], "energy_above_that_mixture_meV_per_atom": 47}, "structure": {"origin_choice": 2, "cell": {"a": 3.482, "c": 9.015}, "sites": [["Sr", "2c", 0.25, 0.25, 0.2975], ["Mn", "2a", 0.75, 0.25, 0], ["C", "2c", 0.25, 0.25, 0.8884]], "relaxed_in": "r²SCAN+rVV10", "before_relaxation": {"source": "a calculated one from the Alexandria database", "space_group": "P4/nmm", "origin_choice": 2, "cell": {"a": 3.561, "c": 8.88}, "sites": [["Sr", "2c", 0.25, 0.25, 0.2941], ["Mn", "2a", 0.75, 0.25, 0], ["C", "2c", 0.25, 0.25, 0.9024]]}}, "notes_on_the_results": {"notes": ["Through its 4 C, Sr shares edges with 4 Sr and 4 Mn, and corners with 4 Sr (Sr–C–Sr 112°) and 8 Mn. Through its 4 C, Mn shares edges with 4 Sr and 4 Mn, and corners with 8 Sr and 4 Mn (Mn–C–Mn 120°).", "The strongest bonds, judged by their lengths, form layers, and the shortest contact between those is Sr–Sr at 4.40 Å.", "The formation energy is relative to fcc Sr (ferromagnetic in r²SCAN+rVV10, unlike the real metal; the moments lower that metal by about 8 meV per Sr atom), antiferromagnetic δ-Mn (lower in r²SCAN+rVV10 than its usual form) and graphite.", "Its electrons could fill whole bands, but these overlap the next by at least 1.32 eV.", "The Sr–Sr contact of 4.40 Å isn't counted as a bond, but is at most 5% longer than the bonds in Sr metal, so the crystal's bonding may well be three-dimensional after all."]}, "run_times": {"relaxation_and_ground_state": ["The learned potential PET-OMat, first guess at the structure, which DFT may not use (6 atoms): 9 s on 4 vCPUs (AMD EPYC).", "r²SCAN+rVV10 single point, 10 runs (6 atoms): from 9 s (384 k-points, light settings) to 25 s (384 k-points, spin-polarised, light settings) on 4 vCPUs (AMD EPYC), summing to 2.5 min.", "r²SCAN+rVV10 single point, 13 runs (spin-polarised, light settings): from 6 s (12 atoms, 243 k-points) to 51 s (24 atoms, 128 k-points) on 16 vCPUs (AMD EPYC), summing to 3.1 min.", "r²SCAN+rVV10 relaxation, 7 runs (spin-polarised): from 12 s (6 atoms, 784 k-points, 5 steps) to 29 s (6 atoms, 768 k-points, 5 steps) on 16 vCPUs (AMD EPYC), summing to 2.0 min.", "r²SCAN+rVV10 single point with band energies (12 atoms, 392 k-points, bands at 130 k-points, spin-polarised): 33 s on 16 vCPUs (AMD EPYC).", "Together these used 1.7 vCPU-hours."]}}